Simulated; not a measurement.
{"formula": "Ag2HgSnTeS3", "space_group": "Cm", "property": "piezoelectric response", "method": {"name": "r²SCAN+rVV10, from the Berry phases and stresses of strained cells, the Born charges and the vibrations at Γ, at 0 K, with the response to a field in r²SCAN", "program": "dft", "known_error": "In our tests of r²SCAN on three crystals like wurtzite, d₃₃ was 2 to 20% from the measured one, and a soft crystal's coefficients, or those whose electrons' and atoms' parts largely cancel, can be much further off."}, "notes": ["The coefficients are the independent ones of one domain, in Voigt's notation, with x along a and y in the plane of a and b. e is for a held strain, and d for a free crystal.", "The values leave out spin–orbit coupling.", "The remaining notes are on the crystal's structure and ground state.", "The ground state's two gaps alone don't show whether spin–orbit coupling has inverted the bands.", "r²SCAN+rVV10 puts Cu's and Ag's filled d levels too high, so such a compound's gap is typically 0.6 to 1.1 eV too narrow, and can close."], "caution": "Some of these results are doubtful; see the notes after them.", "values": {"largest_longitudinal_e_C_per_m2": null, "largest_longitudinal_d_pC_per_N": null, "largest_shear_d_pC_per_N": null, "size_of_hydrostatic_d_pC_per_N": null, "largest_longitudinal_g_mV_m_per_N": null, "largest_thickness_coupling_k2_percent": null, "largest_shear_thickness_coupling_k2_percent": null, "largest_clamped_film_e31f_C_per_m2": null, "largest_harvesting_figure_GPa": null, "e_C_per_m2": null, "d_pC_per_N": null}, "structure": {"cell": {"a": 8.44, "b": 8.132, "c": 7.344, "beta": 124.21}, "sites": [["Ag", "4b", 0, 0.204, 0], ["Hg", "2a", 0.4547, 0, 0.4688], ["Sn", "2a", 0.9543, 0, 0.4653], ["Te", "2a", 0.3462, 0, 0.7582], ["S", "2a", 0.8293, 0, 0.6902], ["S", "4b", 0.3541, 0.2622, 0.2224]], "relaxed_in": "r²SCAN+rVV10", "starting_structure": "a calculated one from the Open Quantum Materials Database"}, "ground_state": {"method": "r²SCAN+rVV10", "program": "dft", "energy_above_hull_meV_per_atom": 49, "magnetic_order": "none"}, "notes_on_the_results": {"notes": ["The numbers that follow are only as calculated, and are too unsure to count as results. In r²SCAN+rVV10 the least direct gap is only 0.11 eV, under our limit of 0.3 eV, below which the response to a field may not be converged.", "Piezoelectric stress coefficients, with x along a and y in the plane of a and b: e₁₁ = 0.17, e₁₂ = 0.36, e₁₃ = 0.26, e₁₅ = 0.29, e₂₄ = −0.52, e₂₆ = 0.02, e₃₁ = 0.34, e₃₂ = −0.17, e₃₃ = 0.05 and e₃₅ = −0.04 C/m².", "Elastic constants, with the atoms free and no field: C₁₁ = 77.0, C₁₂ = 25.9, C₁₃ = 44.5, C₂₂ = 61.8, C₂₃ = 38.0, C₃₃ = 60.5, C₄₄ = 15.9, C₅₅ = 16.3, C₆₆ = 6.3, C₁₅ = 0.9, C₂₅ = 1.1, C₃₅ = 1.1 and C₄₆ = −0.5 GPa.", "The longitudinal e is largest in size along (x, y, z) = (0.83, 0.00, 0.55), at +0.51 C/m². Of that, −0.71 comes from the electrons with the atoms held, and +1.22 from the atoms' shifts.", "A plate's most nearly longitudinal thickness vibration has a coupling k² of up to 2.4%, with the plate's normal along (x, y, z) = (−0.19, 0.82, 0.54). Along it, the static permittivity with the cell held is 17.1, and the stiffness against stretching is 64 GPa. A shear thickness vibration's k² is too unsure to count as a result, since a small error in the forces would change it by more than a quarter.", "In a film that its substrate holds in the plane, the transverse coefficient e₃₁,f, which is the charge on its faces for a stretch in the plane, is up to 0.62 C/m² in size, with the film's normal along (x, y, z) = (0.00, 0.81, 0.58). With that normal, e₃₁,f is +0.62 C/m² for a stretch along (x, y, z) = (−0.13, −0.58, 0.81), against +0.47 for one across that. Of the +0.62, −0.86 comes from the electrons with the atoms held, and +1.48 from the atoms' shifts. Its square over the permittivity is too unsure to count as a result, since a small error in the forces would change that by more than a quarter.", "In size, the largest longitudinal d is 14.8 pC/N, along (x, y, z) = (−0.04, 0.81, 0.58). The largest voltage coefficient g of a plate with electrodes on its faces, which is d over the free crystal's permittivity, both along its normal, is 91.9 mV m/N, along (x, y, z) = (−0.04, 0.76, 0.65). The largest shear coefficient of any cut is 32.9 pC/N in size, with the field along b, and the shear in a plane that contains the field. The hydrostatic coefficient, which is the polarisation that an equal pressure on all sides gives, is 5.8 pC/N in size.", "Those oversensitive figures came out as follows: the shear k² 9.1% and e₃₁,f²/ε 2.5 GPa."]}, "run_times": {"this_property": ["r²SCAN+rVV10 finite-difference Γ-point phonons with their ground state, 2 runs (8 atoms): 2.8 min (180 k-points) and 11 min (800 k-points) on 16 vCPUs (AMD EPYC).", "r²SCAN DFPT permittivity and Born charges with their ground state (8 atoms, 180 k-points, further k-points of its own for the field's response): 3.2 min on 16 vCPUs (AMD EPYC).", "r²SCAN+rVV10 single point with Berry-phase polarisation, 9 runs (8 atoms, 8×8×8 k-mesh): 45 s to 1.8 min each on 16 vCPUs (AMD EPYC), summing to 12 min.", "Together these used 7.7 vCPU-hours."]}}